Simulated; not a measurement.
{"formula": "SrGaN", "space_group": "P4/nmm", "property": "orbital make-up of the electronic states", "method": {"name": "r²SCAN, with Löwdin's projections of the states", "program": "our DFT code", "known_error": "In our tests on 61 crystals, our DFT code and VASP agreed within 0.05 eV on a centre and 1 point on a share nine times in ten, but another choice of orbitals often changes a share by 10 to 60% of itself, and typically moves a centre by 0.1 eV, or by 0.3 for an early metal's d and 0.7 for a metal's p."}, "notes": ["Our DFT code projects the states on free atoms' orbitals, made orthogonal by Löwdin's method, and our own script averages over energy, so counts and shares are approximate.", "A shell's centre is the mean energy of the middle 80% of its filled states, over all its element's atoms, and its marks are the means around their 10% and 90% points. Its count includes its share of the bonds, so a formally empty shell has one too.", "What a shell has below the lowest energy that is counted, as in the 2s bands of N, O and F, is left out, so its count can be short.", "Energies are from the Fermi level, and states are counted down to −12 eV, or −17 for Ga 4s. A shell may have gaps between its marks, so its centre is a mean and needn't be a level. Weight in a distant band can pull a mark far out, and the centre too.", "Densities of states are of both spins, and are converged to about 5%, except beside narrow peaks and in dips. Those at the Fermi level are averaged over about 0.1 eV, so beside a steep edge they take in its tail.", "The rest of the states lies in shells that aren't named, such as most elements' outer s, or in no orbital, as between the atoms. Most metals' empty p shells aren't projected on, so their neighbours' counts and shares take in part of that weight.", "The empty d shell of Sr is projected on for the shares, and not for the counts.", "The d shell of Sr is wide enough to take in part of the neighbours' states, so its weight at the Fermi level can be too high."], "structure": {"origin_choice": 2, "cell": {"a": 3.805, "c": 7.744}, "sites": [["Sr", "2c", 0.25, 0.25, 0.1567], ["Ga", "2c", 0.25, 0.25, 0.5813], ["N", "2c", 0.25, 0.25, 0.8188]], "relaxed_in": "r²SCAN", "starting_structure": "a calculated one, made by putting other elements into a structure from the Materials Project or the Crystallography Open Database and relaxing it with the learned potential PET-OMat"}, "values": {"filled_shells": {"Ga 4s": {"electrons_per_atom": 1.2, "centre_eV": -5.64, "lower_mark_eV": -11.4, "upper_mark_eV": -1.4}, "Ga 4p": {"electrons_per_atom": 1.6, "centre_eV": -2.96, "lower_mark_eV": -6.6, "upper_mark_eV": -1.0}, "N 2p": {"electrons_per_atom": 4.5, "centre_eV": -2.18, "lower_mark_eV": -4.1, "upper_mark_eV": -1.3}}, "states_at_the_fermi_level_per_eV_per_atom": 0.17, "mean_states_per_eV_per_atom_in_ranges_from_the_fermi_level": {"−1.5 to 0 eV": 0.27, "−0.3 to 0 eV": 0.15, "0 to 0.3 eV": 0.17, "0 to 1.5 eV": 0.15}, "shares_at_the_fermi_level_percent": {"N 2p": 37, "Ga 4p": 34, "Sr 4d": 16, "Ga 4s": 9, "the rest": 5}, "states_at_the_fermi_level_per_eV_per_atom_of_its_element": {"Sr 4d": 0.079, "Ga 4s": 0.048, "Ga 4p": 0.17, "N 2p": 0.19}}, "ground_state": {"method": "r²SCAN", "program": "our DFT code", "energy_above_hull_meV_per_atom": 22, "magnetic_order": "none"}, "notes_on_the_results": {"notes": ["Within 1.5 eV of the Fermi level the density of states, per eV and atom and averaged over about 0.1 eV, is highest (0.91) at the lower end of that range. Within 1.5 eV of the Fermi level it is lowest (0.092) at −0.60 eV."]}, "run_times": {"this_property": ["Our DFT code, r²SCAN single point with density of states, 2 runs (6 atoms, 405 k-points, 2,601-point k-mesh for the density of states): 23 s each on 4 vCPUs (AMD EPYC).", "Of these, the runs added for the analysis of the shells (methods run: r²SCAN) used 92 vCPU-seconds.", "Of these, the runs added for the analysis of the Fermi level (methods run: r²SCAN) used 92 vCPU-seconds.", "A calculation may also rest on runs that weren't added for it."]}}